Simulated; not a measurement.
{"formula": "RbNaPdSb2", "space_group": "Cmcm", "property": "Bader charges", "method": {"name": "r²SCAN+rVV10, with Bader's analysis of the density", "program": "our DFT code", "known_error": "In our tests on over 100 crystals, our DFT code's and VASP's mean charges of an element differed by 0.01 e in the median, and by about 0.3 e at most, in perchlorates, where our DFT code's match a calculation with all the electrons."}, "notes": ["A Bader charge is not an oxidation state: in a salt it's usually smaller, and in an alloy it also counts how the atoms share the space.", "Our own script averages the atoms' charges, and gives any maximum of the density on a bond between two like atoms of a non-metal or metalloid to those atoms.", "Electrons between the atoms, as in an electride, count as an atom's unless the density has a maximum there.", "The values leave out spin–orbit coupling."], "structure": {"cell": {"a": 6.128, "b": 17.194, "c": 5.725}, "sites": [["Rb", "4c", 0, 0.2015, 0.25], ["Na", "4c", 0, 0.5648, 0.25], ["Pd", "4a", 0, 0, 0], ["Sb", "8g", 0.2604, 0.903, 0.25]], "relaxed_in": "r²SCAN+rVV10", "starting_structure": "a calculated one, made by putting other elements into a structure from the Materials Project or the Crystallography Open Database and relaxing it with the learned potential PET-OMat"}, "values": {"mean_charges_e": {"Rb": 0.74, "Na": 0.82, "Pd": -0.45, "Sb": -0.55}, "mean_basin_volumes_Å3": {"Rb": 31.9, "Na": 10.5, "Pd": 23.2, "Sb": 42.1}}, "ground_state": {"method": "r²SCAN+rVV10", "program": "our DFT code", "energy_above_hull_meV_per_atom": 48, "magnetic_order": "none"}, "run_times": {"this_property": ["Our DFT code, r²SCAN+rVV10 single point with Bader charges (10 atoms, 288 k-points): 12 s on 16 vCPUs (Intel Xeon)."]}}